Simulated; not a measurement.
{"formula": "BaCrS2", "space_group": "P4/nmm", "property": "lattice thermal conductivity", "of": {"temperature_K": 600}, "method": {"name": "the phonons' Boltzmann equation with three-phonon, four-phonon and isotope scattering but none by electrons or spins, and wave-like tunnelling between branches, on forces from r²SCAN", "program": "The DFT code, phono3py 4.13 and FourPhonon 1.3, with our own scripts for the force constants", "known_error": "In our tests near 300 K, some in PBEsol, crystals that were too anharmonic for this method or had imaginary modes came out at 0.3 to 4 times the measured value."}, "notes": ["The forces are those of the antiferromagnetic state that was calculated, at 0 K. Heat that the spins carry is left out, and so is their scattering of phonons. That scattering would lower the lattice's part, above all where the spins are disordered. In r²SCAN the crystal has no gap, or one of under 0.1 eV. Heat that electrons carry, which is most of a good metal's, is left out, and so is their scattering of phonons. In our test, InAs, InSb and black phosphorus, whose calculated gaps are under 0.1 eV, came within 13% of their measured conductivities. Cu, TiC and θ-TaN came within 15% of the lattice's part in published calculations that have that scattering, but W was 4 times as high. Al was about 2 to 3.5 times as high as published even without it. TiN, HfN, TaC and NbC, which were checked for their high values, were 4 to 9 times as high as published lattice parts.", "An element's sites are numbered in the order in which the structure lists them.", "The supercells' electrons are smeared by 0.2 eV, which weakens any anomaly that comes from the Fermi surface.", "Wavevectors q are in the reciprocal axes of the conventional cell.", "The remaining notes are on the crystal's structure and ground state.", "r²SCAN can give a metal moments that are too large, or that the real one lacks, and can choose the wrong order.", "r²SCAN puts the magnetic metals Cr, Fe and Co too low in energy beside many of their compounds, so this crystal's energy above the hull may be too high."], "caution": "Some of these results are doubtful; see the notes after them.", "structure": {"origin_choice": 2, "cell": {"a": 4.615, "c": 9.147}, "sites": [["Ba", "2c", 0.25, 0.25, 0.3114], ["Cr", "2c", 0.25, 0.25, 0.9158], ["S", "2a", 0.75, 0.25, 0], ["S", "2c", 0.25, 0.25, 0.6512]], "relaxed_in": "r²SCAN", "starting_structure": "a measured one from the Crystallography Open Database"}, "values": {"conductivity_W_per_m_K": null}, "ground_state": {"method": "r²SCAN", "program": "dft", "energy_above_hull_meV_per_atom": 14, "magnetic_order": "antiferromagnetic", "kind_of_order_is_decided_in_this_method": false}, "notes_on_the_results": {"notes": ["The conductivity isn't settled, since in displacements as large as thermal motion's at 600 K the cubic forces are 31.1% of the harmonic ones, and we trust force constants of the lattice at rest only up to 30%. Its phonons' widths are on average 5.3% of their frequencies. The fitted force constants give no imaginary phonon.", "The solution itself came to 1.55 W/(m K), as a mean over directions. That and the figures below may be far off, and count as no values. In our tests, crystals that were too anharmonic mostly came out at 0.4 to 0.9 times their measured conductivities, but CuI at 4 times. The force constants were fitted to the forces in 48 randomly displaced supercells, without the long-range forces of Born charges, which need a gap.", "By direction, the solution came to 1.75 W/(m K) in the plane of a and b, and 1.14 along c.", "The heat capacity is 1.67 MJ/(m³ K). In displacements as large as classical thermal motion's, the cubic forces are 31% of the harmonic ones. The strongest bonds set that figure, which says little of a loosely held atom. Over all the modes, most of which carry little heat, the phonons' widths are on average 5.3% of their frequencies. Four-phonon collisions make 22% of the scattering of those that carry the heat.", "Half of the heat is carried by phonons below 55 cm⁻¹, and nine tenths below 211, in a spectrum that reaches 334. Half is carried by free paths of over 5.6 nm, in modes that hold 3.7% of the heat capacity. Half is carried by phonons that are faster than 2.0 km/s, and half by those that live longer than 2.8 ps. These medians follow whichever modes still carry the heat, so more scattering can raise them.", "By frequency, in steps of 50 cm⁻¹ from zero, the shares of the heat are 44, 25, 9, 8, 9 and 4%, with 2% above 300. By branch, counted from the lowest at each wavevector, the first 6 carry 23, 19, 12, 4, 4 and 2%, and the other 18 together 36%.", "These are the 8 modes with the largest shares of the heat on this mesh of 1,183 wavevectors, each with its number of equivalent wavevectors, its frequency, speed and lifetime, and their joint share: branch 3 at q = (1/13, 0, 1/7), ×8, 31 cm⁻¹, 3.9 km/s, 13 ps, 3.2%; branch 1 at q = (1/13, 0, 0), ×4, 11 cm⁻¹, 2.0 km/s, 70 ps, 2.8%; branch 2 at q = (0, 0, 1/7), ×2, 10 cm⁻¹, 2.0 km/s, 120 ps, 2.0%; branch 1 at q = (0, 0, 1/7), ×2, 10 cm⁻¹, 2.0 km/s, 120 ps, 2.0%; branch 3 at q = (1/13, 0, 0), ×4, 25 cm⁻¹, 4.1 km/s, 9.8 ps, 1.6%; branch 2 at q = (2/13, 1/13, 1/7), ×16, 34 cm⁻¹, 2.9 km/s, 6.6 ps, 1.4%; branch 3 at q = (0, 0, 1/7), ×2, 25 cm⁻¹, 4.7 km/s, 13 ps, 1.3%; branch 2 at q = (1/13, 1/13, 0), ×4, 16 cm⁻¹, 1.9 km/s, 38 ps, 1.2%. The modes nearest Γ also stand for the longer waves that the mesh misses, so their shares, and those of the lowest frequencies, depend on the mesh. The four-phonon rates are sampled at random, so the lifetime and share of a mode that is scattered mostly that way can be far off.", "It would be 29% higher without four-phonon scattering, the same with one isotope of each element, and 3% lower by relaxation times, which treat every collision as resisting the flow. Tunnelling between modes gives 11% of it, or 0.17 W/(m K), which is left out of the shares of the heat above. Our own correction for the longest sound waves, which phono3py's mesh samples poorly, gives 7% of the conductivity. In grains of 100 nm, whose walls scatter every phonon, it is 1.35 W/(m K), or 87% as much. Of the heat in those grains, tunnelling aside, half is carried below 64 cm⁻¹ and nine tenths below 220, and the lowest three branches carry 48%. With the bulk crystal's tunnelling, the conductivity within such a grain is 1.59 W/(m K) along a, 1.59 along b and 0.88 along c. Tunnelling isn't calculated again for the mean values without four-phonon scattering, with one isotope of each element and in grains, but is held at 0.17 W/(m K).", "By the fitted force constants, the lowest optical mode at Γ is 53 cm⁻¹, moving the atoms mostly perpendicular to c, with 90% of its kinetic energy on Ba; and the lowest mode of the waves that double the cell, at Z, is 33 cm⁻¹, moving the atoms mostly perpendicular to c, with 84% of its kinetic energy on Ba and 15% on S (14% on S2). Under 40 cm⁻¹ the fit can be off by tens of cm⁻¹, and can hide a weak instability.", "At 600 K its phonons are strongly damped. Heat then also shifts their frequencies, which is left out, and can change the value by a third or more.", "A separate calculation of its harmonic spectrum, by frozen waves, found no imaginary mode at its own wavevectors.", "The remaining notes are on the crystal's structure and ground state.", "The crystal's relaxation began in space group Pmmn with 8 atoms in the primitive cell, and ended within 0.03 Å of the higher symmetry of space group P4/nmm.", "The magnetic order is undecided, since the lowest states are too close to rank with confidence.", "The Cr ions lie on a symmetry axis and, by a rough count from the net moment, may have their d level partly filled, and no run started from a Jahn–Teller distortion that alternates from ion to ion. So r²SCAN could have missed a gap that needs such a distortion, or an order of the orbitals or charges.", "The ground state's bands, in r²SCAN, touch or overlap only slightly, and that functional can close a real gap."]}, "run_times": {"this_property": ["Drawing of randomly displaced supercells: 1 s on 4 vCPUs (Intel Xeon).", "r²SCAN single point, 52 runs (spin-polarised): from 52 s (48 atoms, 24 k-points) to 3.9 min (80 atoms, 32 k-points) on 16 vCPUs (AMD EPYC), summing to 1.7 h.", "phono3py and FourPhonon, phonon Boltzmann transport with three-phonon scattering and randomly sampled four-phonon processes, after a fit of force constants to given forces (8 atoms, 1,183 three-phonon q-points): 2.4 min on 16 vCPUs (AMD EPYC).", "Together these used 27 vCPU-hours."]}}